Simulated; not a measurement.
{"formula": "RbBeF3", "space_group": "P2_12_12_1", "property": "relaxed structure and formation energy", "method": {"name": "r²SCAN", "program": "dft", "known_error": "On oxides and halides in our tests, it missed measured formation enthalpies by 0.07 eV per atom and volumes by 1% on average. Its competing phases and elements may have used one too. Put on one zero, their energies agreed within 0.13 meV per atom in nine of ten, but about one magnetic run in fifty ended in another state."}, "notes": ["DFT took every step of the relaxation. No distortion of lower symmetry was looked for, except any that an order of spins or orbitals brings, so the crystal may be unstable against one.", "The hull is built from a list of measured and predicted phases of these elements, in the same method. Most of those were relaxed by a learned potential and then loosely by DFT, which in a few left the potential's cell as it was.", "A label such as F1 counts that element's sites, in the structure's order.", "The formation energy is relative to bcc Rb, hcp Be and F₂ molecules.", "The gap of a halide in r²SCAN is typically 25 to 35% too narrow, by our tests."], "values": {"formation_energy_eV_per_atom": -3.378, "energy_above_hull_meV_per_atom": 0, "cohesive_energy_eV_per_atom": 4.82, "band_gap_eV": 7.74, "gap_is_direct": false, "least_direct_gap_eV": 7.77, "density_g_per_cm3": 3.11, "volume_Å3_per_atom": 16.18, "magnetic_order": "none", "dimensions_of_bonding": 3, "is_polar": false, "nearest_neighbours_Å": {"Be–F": 1.51, "Rb–F": 2.76}, "neighbours": {"Rb": "9 F at 2.76 to 3.41 Å [1 more F at 3.76 Å]", "Be": "4 F (2 at 1.51, 1 at 1.59 and 1 at 1.60 Å) [BeF₄ tetrahedron, angles 105 to 116°]", "F1": "2 Be at 1.59 and 1.60 Å (131° apart) and 2 Rb at 2.99 and 3.31 Å", "F2": "1 Be at 1.51 Å and 3 Rb (1 at 2.76, 1 at 2.85 and 1 at 2.87 Å)", "F3": "1 Be at 1.51 Å and 4 Rb at 2.79 to 3.41 Å"}, "shortest_distances_of_other_pairs_Å": {"Be–Be": 2.91, "Rb–Be": 3.5}, "lowest_mixture_of_other_formulas": [{"formula": "RbBe2F5", "space_group": "P1", "share_of_atoms": 0.533, "formation_energy_eV_per_atom": -3.434, "structure_is_from": "the Materials Project"}, {"formula": "Rb2BeF4", "space_group": "Pnma", "share_of_atoms": 0.467, "formation_energy_eV_per_atom": -3.31, "structure_is_from": "the Materials Project"}], "energy_above_that_mixture_meV_per_atom": -2}, "structure": {"cell": {"a": 4.612, "b": 5.71, "c": 12.288}, "sites": [["Rb", "4a", 0.2285, 0.1934, 0.3577], ["Be", "4a", 0.1679, 0.7869, 0.57], ["F", "4a", 0.1705, 0.2761, 0.9593], ["F", "4a", 0.2312, 0.6016, 0.6546], ["F", "4a", 0.237, 0.0366, 0.6018]], "relaxed_in": "r²SCAN", "before_relaxation": {"source": "a calculated one from the Materials Cloud three-dimensional crystals database, as copied in the data set Massive Atomic Diversity", "space_group": "P2_12_12_1", "cell": {"a": 4.608, "b": 5.692, "c": 12.535}, "sites": [["Rb", "4a", 0.2318, 0.1857, 0.3585], ["Be", "4a", 0.1756, 0.7957, 0.5691], ["F", "4a", 0.162, 0.2783, 0.9615], ["F", "4a", 0.2379, 0.6198, 0.6575], ["F", "4a", 0.2402, 0.0521, 0.5941]]}}, "notes_on_the_results": {"notes": ["Through its 4 F, Be shares corners with 2 Be (Be–F–Be 131°). That count leaves out Rb.", "Another structure of this formula, one built by analogy with a form of CsBeF₃, in space group Pnma, is level with the crystal, and has nearly the same volume.", "No moments survive from a start with parallel spins.", "The band gap is indirect, from a point near k = (0.4, 0, 0) to Γ. The least direct gap lies at Γ. Here k is in the reciprocal axes of the conventional cell."]}, "run_times": {"relaxation_and_ground_state": ["r²SCAN single point, 4 runs (20 atoms): from 22 s (36 k-points, spin-polarised) to 48 s (120 k-points) on 4 vCPUs (AMD EPYC), summing to 1.9 min.", "r²SCAN relaxation, 2 runs (20 atoms): 9 s (36 k-points, 5 steps) and 14 s (32 k-points, 8 steps) on 16 vCPUs (AMD EPYC).", "r²SCAN relaxation (20 atoms, 24 k-points, 4 steps): 29 s on 4 vCPUs (AMD EPYC).", "r²SCAN single point with band energies (20 atoms, 36 k-points, bands at 73 k-points): 16 s on 16 vCPUs (AMD EPYC).", "r²SCAN single point with band energies (20 atoms, 36 k-points, bands at 11 k-points): 17 s on 4 vCPUs (AMD EPYC).", "Together these used 21 vCPU-minutes."]}}